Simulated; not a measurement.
{"formula": "Ga2SnBi", "space_group": "P2_1/m", "property": "Mössbauer parameters", "of": {"nucleus": "119Sn"}, "method": {"name": "r²SCAN+rVV10", "program": "dft", "known_error": "In our tests its isomer shifts missed 27 measured ones by 0.12 mm/s on average, and its splittings were typically a quarter off, and too large for tin(II)."}, "notes": ["The parameters are for atoms at rest. Velocities are for the γ ray of 23.87 keV. The splitting has the sign of eQVzz, for the excited level's tabulated quadrupole moment Q of −132 mb (Stone, IAEA, INDC(NDS)-0833, 2021).", "The isomer shift is against CaSnO₃ or SnO₂, from the density at the nucleus by a straight line that is fitted to the measured shifts of 27 sites. How well it ranks similar crystals hasn't been tested.", "Spin–orbit coupling is left out, which can move the gradients at and beside Sn and Bi. In our tests it moved some heavy elements' by next to nothing, and Bi's in Bi₂Se₃ by over half."], "caution": "The crystal's structure or ground state is in some doubt; see the notes after the results.", "structure": {"cell": {"a": 5.87, "b": 4.168, "c": 8.234, "beta": 98.58}, "sites": [["Ga", "2e", 0.2322, 0.25, 0.3508], ["Ga", "2e", 0.8178, 0.25, 0.4529], ["Sn", "2e", 0.4732, 0.25, 0.7406], ["Bi", "2e", 0.8364, 0.25, 0.0706]], "relaxed_in": "r²SCAN+rVV10", "starting_structure": "a calculated one from the Alexandria database"}, "values": {"sites": {"Sn": {"isomer_shift_mm_per_s": 2.6, "quadrupole_splitting_mm_per_s": -0.35, "Vzz_1e21_V_per_m2": 4.2, "asymmetry": 0.33, "Vzz_axis": "at 63° to its shortest bond (to Ga)"}}}, "ground_state": {"method": "r²SCAN+rVV10", "program": "dft", "energy_above_hull_meV_per_atom": 123, "magnetic_order": "none"}, "notes_on_the_results": {"notes": ["By Löwdin's projections, Sn's valence shell holds 1.51 s and 2.34 p electrons, of which the p orbital along the axis of Vzz holds 0.77 electrons, and the two across it 0.78 each on average. These counts move charge from anions to cations, so they compare only between sites with like neighbours, and to about 0.03 electron. In our tests an imbalance of under 0.2 electron followed the gradient poorly. In a few test crystals an s electron was worth about +3.6 mm/s of shift, and a p electron −0.4.", "The remaining notes are on the crystal's structure and ground state.", "The crystal's relaxation moved far from the starting structure.", "Started from a learned potential's guess instead, DFT relaxes the crystal into another form, with space group P2_1/m and 25.40 Å³ per atom, which is 56 meV per atom lower, and which the energy above the hull doesn't count."]}, "run_times": {"this_property": ["r²SCAN+rVV10 single point with electric field gradients, 2 runs (8 atoms): 20 s (968 k-points) and 33 s (1,936 k-points) on 16 vCPUs (AMD EPYC).", "r²SCAN+rVV10 single point (8 atoms, 420 k-points): 28 s on 16 vCPUs (AMD EPYC).", "Together these used 22 vCPU-minutes."]}}